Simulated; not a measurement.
{"formula": "KNdGeS4", "space_group": "P2_1", "property": "Bader charges", "method": {"name": "r²SCAN+rVV10, with Bader's analysis of the density", "program": "our DFT code", "known_error": "In our tests on ten compounds of lanthanides with 4f in the core, our DFT code's charge on the lanthanide was 0.03 to 0.08 e higher than VASP's, and no other element's differed by more."}, "notes": ["A Bader charge is not an oxidation state: in a salt it's usually smaller, and in an alloy it also counts how the atoms share the space.", "Our own script averages the atoms' charges, and gives any maximum of the density on a bond between two like atoms of a non-metal or metalloid to those atoms.", "The remaining notes are on the crystal's structure and ground state.", "Nd is calculated as trivalent, with its 4f electrons held in the core, so their moment and levels are left out. Its PAW file is pslibrary's, regenerated with an added f projector that was set by agreement with VASP.", "The gap in r²SCAN+rVV10 is usually too narrow, but the 4f levels that are left out, above all Pr's and Tb's, can really lie inside a wide gap, and make the real one narrower still."], "values": {"mean_charges_e": {"K": 0.85, "Nd": 1.99, "Ge": 1.4, "S": -1.06}, "mean_basin_volumes_Å3": {"K": 21.6, "Nd": 19.0, "Ge": 12.1, "S": 31.8}}, "structure": {"cell": {"a": 6.591, "b": 6.696, "c": 8.566, "beta": 107.71}, "sites": [["K", "2a", 0.2331, 0, 0.4353], ["Nd", "2a", 0.2706, 0.0131, 0.9467], ["Ge", "2a", 0.2804, 0.4831, 0.1843], ["S", "2a", 0.0823, 0.4804, 0.3467], ["S", "2a", 0.0818, 0.4322, 0.9273], ["S", "2a", 0.4767, 0.7433, 0.7693], ["S", "2a", 0.4833, 0.7525, 0.2157]], "relaxed_in": "r²SCAN+rVV10", "starting_structure": "a calculated one from the Materials Project"}, "ground_state": {"method": "r²SCAN+rVV10", "program": "our DFT code", "energy_above_hull_meV_per_atom": 0, "magnetic_order_without_4f_moments": "none"}, "run_times": {"this_property": ["Our DFT code, r²SCAN+rVV10 single point with Bader charges (14 atoms, 120 k-points): 23 s on 16 vCPUs (AMD EPYC)."]}}